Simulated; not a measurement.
{"formula": "FePO4", "space_group": "Pbca", "property": "electronic permittivity and Born charges", "method": {"name": "HSE06 perturbation theory, with the ions held, on the structure from r²SCAN+U (U = 2.5 eV on Fe), in its magnetic order", "program": "dft", "known_error": "In our tests of HSE06 on 15 magnetic insulators, beside four in which it gave no value or didn't finish, the electronic permittivity was typically 6% from the measured one, and no crystal's mean error was much over 10%, except in two compounds of Eu, whose values were 20 and 51% too high."}, "notes": ["The indices and the reflectance, at normal incidence, hold well below the gap and above the vibrations, and the polarisability is by Clausius and Mossotti's relation. A single permittivity is a mean over directions, and the single index and the reflectance follow from the mean electronic permittivity. The principal indices are listed lowest first, and the birefringence is their spread.", "Tensors have x along a and y in the plane of a and b, and a Born tensor is that of the atom at its site's listed position, with a row for each direction of the field. An element's sites are numbered in the structure's order.", "The structure's stability wasn't tested in HSE06.", "The remaining notes are on the crystal's structure and ground state.", "A real form can lie above another if it is made at high pressure or temperature. DFT can also misrank two forms, as r²SCAN puts rutile above anatase, and hcp Co above bcc.", "In our tests on oxides, the gap in r²SCAN with a U missed measured ones by 0.5 eV on average, and was about as often too wide as too narrow.", "r²SCAN+U can choose the wrong magnetic order, or give one to a crystal that really has none."], "caution": "The crystal's structure or ground state is in some doubt; see the notes after the results.", "values": {"electronic_permittivity": 2.69, "refractive_index": 1.64, "principal_refractive_indices": [1.617, 1.639, 1.665], "birefringence": 0.048, "reflectance_below_the_gap": 0.059, "electronic_polarisability_Å3_per_formula_unit": 8.2, "electronic_permittivity_tensor": [[2.69, 0, 0], [0, 2.77, 0], [0, 0, 2.61]], "born_charges_e": [{"site": "Fe", "mean": 3.15, "tensor": [[3.14, 0.46, 0.34], [-0.18, 3.28, -0.11], [-0.25, 0.66, 3.03]]}, {"site": "P", "mean": 4.35, "tensor": [[4.34, -0.09, -1.02], [0.52, 4.68, -0.06], [0.83, 0.39, 4.03]]}, {"site": "O1", "mean": -1.85, "tensor": [[-1.76, -0.37, -0.87], [-0.17, -1.17, -0.3], [-1.11, -0.49, -2.64]]}, {"site": "O2", "mean": -1.84, "tensor": [[-1.64, 0.58, 0.86], [0.51, -1.61, -0.86], [0.6, -0.95, -2.28]]}, {"site": "O3", "mean": -1.87, "tensor": [[-1.0, 0.15, 0.01], [0.33, -3.53, 0.36], [-0.16, 0.22, -1.07]]}, {"site": "O4", "mean": -1.93, "tensor": [[-3.09, 1.1, -0.73], [1.17, -1.65, 0.27], [-0.16, 0.11, -1.07]]}]}, "measured": ["Measured on FePO4 (phase not stated): refractive index 1.75 (at 589 nm, middle principal value).", "Measured on FePO4 (heterosite, Pnma): refractive index 1.89 (at 589 nm, middle principal value, natural mineral, may contain Mn)."], "structure": {"cell": {"a": 8.724, "b": 9.284, "c": 9.416}, "sites": [["Fe", "8c", 0.0688, 0.2126, 0.1015], ["P", "8c", 0.1179, 0.6166, 0.6774], ["O", "8c", 0.0202, 0.1578, 0.9161], ["O", "8c", 0.1029, 0.6954, 0.8199], ["O", "8c", 0.1178, 0.0463, 0.204], ["O", "8c", 0.2325, 0.1586, 0.6033]], "relaxed_in": "r²SCAN+U (U = 2.5 eV on Fe)", "starting_structure": "a measured one from the Crystallography Open Database"}, "ground_state": {"method": "r²SCAN+U", "program": "dft", "energy_above_hull_meV_per_atom": 30, "magnetic_order": "antiferromagnetic"}, "notes_on_the_results": {"notes": ["The remaining notes are on the crystal's structure and ground state.", "The crystal lies 30 meV per atom above another structure of this formula, one from the Materials Project in space group P-1.", "Another structure of this formula, a measured one (COD 1518115) in space group P3_121, lies 13 meV per atom below the crystal."]}, "run_times": {"this_property": ["HSE06 single point (48 atoms, 4 k-points, spin-polarised): 85 s on 16 vCPUs (Intel Xeon).", "HSE06 DFPT permittivity and Born charges with their ground state (48 atoms, 4 k-points, further k-points of its own for the field's response, spin-polarised): 14 min on 32 vCPUs (Intel Xeon).", "Together these used 7.9 vCPU-hours."]}}